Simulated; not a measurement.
{"formula": "Cs4PdGe2O7", "space_group": "P-1", "property": "electric field gradients and quadrupole couplings", "method": {"name": "r²SCAN", "program": "dft", "known_error": "In our tests on 74 crystals, 83 quadrupole couplings of various elements lay typically 10% from the measured ones, and within 25% four times in five, though small ones can be far off."}, "notes": ["The gradients are for atoms at rest. Vzz is the tensor's principal value of largest size. A coupling is the size of eQVzz/h, for the isotope's tabulated quadrupole moment Q (Stone, IAEA, INDC(NDS)-0833, 2021). A site's number counts its element's sites in the structure's order.", "The remaining notes are on the crystal's structure and ground state.", "In our tests on compounds of Rh, Ir, Pd, Pt or Au with oxygen or a halogen, the gap in r²SCAN was typically 30 to 50% narrower than HSE06's, which may itself be too wide."], "values": {"sites": {"Cs1": {"Vzz_1e21_V_per_m2": 10.7, "asymmetry": 0.26, "isotope": "133Cs", "quadrupole_coupling_size_MHz": 0.884, "highest_NQR_line_MHz": 0.188}, "Cs2": {"Vzz_1e21_V_per_m2": 7.64, "asymmetry": 0.63, "isotope": "133Cs", "quadrupole_coupling_size_MHz": 0.634, "highest_NQR_line_MHz": 0.13}, "Pd": {"Vzz_1e21_V_per_m2": null}, "Ge": {"Vzz_1e21_V_per_m2": -10.8, "asymmetry": 0.43, "isotope": "73Ge", "quadrupole_coupling_size_MHz": 51.0, "highest_NQR_line_MHz": 8.37}, "O1": {"Vzz_1e21_V_per_m2": 13.2, "asymmetry": 0.21, "Vzz_axis": "towards a neighbouring Ge", "isotope": "17O", "quadrupole_coupling_size_MHz": 8.17, "highest_NQR_line_MHz": 2.43}, "O2": {"Vzz_1e21_V_per_m2": -9.24, "asymmetry": 0.48, "Vzz_axis": "at 90° to its shortest bond (to Ge)", "isotope": "17O", "quadrupole_coupling_size_MHz": 5.72, "highest_NQR_line_MHz": 1.65}, "O3": {"Vzz_1e21_V_per_m2": 9.74, "asymmetry": 0.15, "Vzz_axis": "towards a neighbouring Ge", "isotope": "17O", "quadrupole_coupling_size_MHz": 6.03, "highest_NQR_line_MHz": 1.8}, "O4": {"Vzz_1e21_V_per_m2": -9.41, "asymmetry": 0.39, "Vzz_axis": "at 90° to its shortest bond (to Ge)", "isotope": "17O", "quadrupole_coupling_size_MHz": 5.83, "highest_NQR_line_MHz": 1.7}}}, "structure": {"cell": {"a": 6.592, "b": 7.653, "c": 7.7, "alpha": 115.17, "beta": 108.62, "gamma": 98.67}, "sites": [["Cs", "2i", 0.1759, 0.7765, 0.4037], ["Cs", "2i", 0.4514, 0.729, 0.959], ["Pd", "1a", 0, 0, 0], ["Ge", "2i", 0.2812, 0.2766, 0.4217], ["O", "1h", 0.5, 0.5, 0.5], ["O", "2i", 0.0156, 0.2615, 0.2499], ["O", "2i", 0.299, 0.2663, 0.6439], ["O", "2i", 0.3126, 0.0623, 0.2271]], "relaxed_in": "r²SCAN", "starting_structure": "a guess, made by putting other elements into another crystal's structure, and relaxing or resizing it with learned potentials"}, "ground_state": {"method": "r²SCAN", "program": "dft", "energy_above_hull_meV_per_atom": 0, "magnetic_order": "none"}, "notes_on_the_results": {"notes": ["In 10²¹ V/m², Vzz comes out as −14.1 (asymmetry 0.26) at Pd. That isn't given as a value, since it's what is left of large parts that cancel, on which our codes have disagreed.", "By Löwdin's projections, O1's p orbital along the axis of Vzz holds 1.49 electrons, and the two across it 1.80 each on average; O3's p orbital along the axis of Vzz holds 1.51 electrons, and the two across it 1.74 each on average; O4's p orbital along the axis of Vzz holds 1.80 electrons, and the two across it 1.58 each on average. These counts move charge from anions to cations, so they compare only between sites with like neighbours, and to about 0.03 electron. In our tests such counts followed large changes of a gradient, but not always those of about 10%."]}, "run_times": {"this_property": ["r²SCAN single point with electric field gradients (14 atoms, 150 k-points): 14 s on 16 vCPUs (Intel Xeon).", "r²SCAN single point (14 atoms, 150 k-points): 14 s on 16 vCPUs (Intel Xeon).", "Together these used 7.5 vCPU-minutes."]}}